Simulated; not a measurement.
{"series": "Al(CH3)BrCl* → Al(CH3)Br* + Cl*, on the clean faces of conductors", "what_changes": "the face", "about": "These values are gathered from the members' own records, and the series may have further members that aren't given here. A pair of members is compared in the methods that have both. The methods disagree on it if two put it in opposite orders, each by more than any stated margin, and it's otherwise too close to tell if one is within that margin. Signs are counted likewise. A percentage is null where the mean size is within the margin. Agreement between methods doesn't show that they're right.", "quantities": [{"quantity": "the reaction's energy, in eV", "methods_and_checks": ["Plane-wave PAW DFT. rev-vdW-DF2 made the structures and vibrations, from starts that learned potentials proposed, and r²SCAN+rVV10, optB88-vdW and RPBE are single points on those structures. optB88-vdW is close kin to rev-vdW-DF2, so their agreement shows little, and RPBE has no dispersion, so it binds large fragments too weakly. A star marks what is adsorbed. Each fragment is alone in its cell on a clean face, where a film that grows is crowded and rough. Energies are electronic, with no zero-point energy unless they say so. Against 9 binding energies of H, O and small molecules on Ru, Rh and Ir, derived from measurements, the mean absolute error was 0.33 eV (29% of the mean size) in rev-vdW-DF2, 0.49 (43%) in r²SCAN+rVV10, 0.33 (29%) in optB88-vdW and 0.29 (25%) in RPBE. In rev-vdW-DF2, all of them were too strong. RPBE's error is mostly that of NH₃ and two alkanes, which it binds too weakly or not at all. In rev-vdW-DF2, 7 differences between them of over 0.2 eV (0.61 on average) were 25% off, and 100% had the right sign. So rev-vdW-DF2 missed our pass mark (0.2 eV and 25%, with differences under 50% off and 85% right in sign). Trends between faces are barely tested. No measured case had a halogen, a precursor or a large ligand, or was on Mo or a compound. In all 26 whole reactions that were checked against tabulated enthalpies (of metal halides, carbonyls and RuO₄), all four methods put the way from the gaseous precursor to the film too far uphill, by a mean 1.6 to 1.9 eV a molecule (47% to 57% of the mean size). Their spread doesn't show this error, and how it's shared among the steps is unknown."], "members": [{"member": "Al₃Sc(111)", "rev-vdW-DF2": -0.12, "r²SCAN+rVV10": -0.14, "optB88-vdW": -0.1, "RPBE": -0.14}, {"member": "Al₃Ta(110)", "rev-vdW-DF2": 0.46, "r²SCAN+rVV10": 0.52, "optB88-vdW": 0.47, "RPBE": 0.37}, {"member": "Al₃Ti(110)", "rev-vdW-DF2": 0.2, "r²SCAN+rVV10": 0.21, "optB88-vdW": 0.22, "RPBE": 0.13}, {"member": "D0₂₃-ZrAl₃(110)", "rev-vdW-DF2": -0.01, "r²SCAN+rVV10": 0.0, "optB88-vdW": 0.02, "RPBE": -0.08}, {"member": "γ-TiAl(110)", "rev-vdW-DF2": 0.17, "r²SCAN+rVV10": 0.21, "optB88-vdW": 0.19, "RPBE": 0.13}], "agreement": {"margin": 0.05, "all methods but RPBE": {"on_each_member's_sign": {"agree": 4, "disagree": 0, "too_close_to_tell": 1}, "on_each_pair's_order": {"agree": 9, "disagree": 0, "too_close_to_tell": 1}}, "all methods": {"on_each_member's_sign": {"agree": 4, "disagree": 0, "too_close_to_tell": 1}, "on_each_pair's_order": {"agree": 9, "disagree": 0, "too_close_to_tell": 1}}, "r²SCAN+rVV10 against rev-vdW-DF2": {"on_each_member's_sign": {"agree": 4, "disagree": 0, "too_close_to_tell": 1}, "on_each_pair's_order": {"agree": 9, "disagree": 0, "too_close_to_tell": 1}, "mean_difference": 0.02, "mean_absolute_difference_as_percent_of_the_mean_size": 14.6, "mean_absolute_difference_in_changes_between_members_as_percent_of_their_mean_size": 13.9}, "optB88-vdW against rev-vdW-DF2": {"on_each_member's_sign": {"agree": 4, "disagree": 0, "too_close_to_tell": 1}, "on_each_pair's_order": {"agree": 9, "disagree": 0, "too_close_to_tell": 1}, "mean_difference": 0.02, "mean_absolute_difference_as_percent_of_the_mean_size": 10.4, "mean_absolute_difference_in_changes_between_members_as_percent_of_their_mean_size": 2.9}, "RPBE against rev-vdW-DF2": {"on_each_member's_sign": {"agree": 4, "disagree": 0, "too_close_to_tell": 1}, "on_each_pair's_order": {"agree": 9, "disagree": 0, "too_close_to_tell": 1}, "mean_difference": -0.058, "mean_absolute_difference_as_percent_of_the_mean_size": 30.2, "mean_absolute_difference_in_changes_between_members_as_percent_of_their_mean_size": 12.4}}}, {"quantity": "the barrier, as the rise from the reactants to the highest of them, the top and the products, in eV", "methods_and_checks": ["Plane-wave PAW DFT. rev-vdW-DF2 made the structures and vibrations, from starts that learned potentials proposed, and r²SCAN+rVV10, optB88-vdW and RPBE are single points on those structures. optB88-vdW is close kin to rev-vdW-DF2, so their agreement shows little, and RPBE has no dispersion, so it binds large fragments too weakly. A star marks what is adsorbed. Each fragment is alone in its cell on a clean face, where a film that grows is crowded and rough. Energies are electronic, with no zero-point energy unless they say so. Against 15 barriers of small molecules on Ru, Rh, Ir and NiAl, derived from measurements (three are those of functionals that match molecular beams, one of them RPBE), the mean absolute error was 0.41 eV (46% of the mean size) in rev-vdW-DF2, 0.50 (55%) in r²SCAN+rVV10, 0.35 (39%) in optB88-vdW and 0.16 (18%) in RPBE. On average rev-vdW-DF2 put the 7 from the gas 0.56 eV (77%) too low, the 5 splittings on the surface 0.29 eV (31%) too low and the 3 recombinations 0.28 eV (22%) too high. In rev-vdW-DF2, 29 differences between them of over 0.2 eV (0.87 on average) were 58% off, and 86% had the right sign. So rev-vdW-DF2 missed our pass mark (0.2 eV and 25%, with differences under 50% off and 85% right in sign). RPBE met it. Trends between faces are barely tested. No measured case had a halogen, a precursor or a large ligand, or was on Mo or a silicide. In all 26 whole reactions that were checked against tabulated enthalpies (of metal halides, carbonyls and RuO₄), all four methods put the way from the gaseous precursor to the film too far uphill, by a mean 1.6 to 1.9 eV a molecule (47% to 57% of the mean size). Their spread doesn't show this error, and how it's shared among the steps is unknown."], "members": [{"member": "Al₃Sc(111)", "rev-vdW-DF2": 0.15, "r²SCAN+rVV10": 0.19, "optB88-vdW": 0.16, "RPBE": 0.18}, {"member": "Al₃Ta(110)", "note": "In DFT a rough band between a minimum of the reactants and one of the products showed no saddle above both, so the top is the highest minimum on it.", "rev-vdW-DF2": 0.46, "r²SCAN+rVV10": 0.52, "optB88-vdW": 0.47, "RPBE": 0.37}, {"member": "Al₃Ti(110)", "rev-vdW-DF2": 0.22, "r²SCAN+rVV10": 0.25, "optB88-vdW": 0.22, "RPBE": 0.2}, {"member": "D0₂₃-ZrAl₃(110)", "rev-vdW-DF2": 0.14, "r²SCAN+rVV10": 0.16, "optB88-vdW": 0.15, "RPBE": 0.13}, {"member": "γ-TiAl(110)", "rev-vdW-DF2": 0.21, "r²SCAN+rVV10": 0.26, "optB88-vdW": 0.21, "RPBE": 0.21}], "agreement": {"margin": 0.05, "all methods but RPBE": {"on_each_member's_sign": {"agree": 5, "disagree": 0}, "on_each_pair's_order": {"agree": 7, "disagree": 0, "too_close_to_tell": 3}}, "all methods": {"on_each_member's_sign": {"agree": 5, "disagree": 0}, "on_each_pair's_order": {"agree": 6, "disagree": 0, "too_close_to_tell": 4}}, "r²SCAN+rVV10 against rev-vdW-DF2": {"on_each_member's_sign": {"agree": 5, "disagree": 0}, "on_each_pair's_order": {"agree": 8, "disagree": 0, "too_close_to_tell": 2}, "mean_difference": 0.04, "mean_absolute_difference_as_percent_of_the_mean_size": 16.9, "mean_absolute_difference_in_changes_between_members_as_percent_of_their_mean_size": 14.1}, "optB88-vdW against rev-vdW-DF2": {"on_each_member's_sign": {"agree": 5, "disagree": 0}, "on_each_pair's_order": {"agree": 7, "disagree": 0, "too_close_to_tell": 3}, "mean_difference": 0.006, "mean_absolute_difference_as_percent_of_the_mean_size": 2.5, "mean_absolute_difference_in_changes_between_members_as_percent_of_their_mean_size": 4.2}, "RPBE against rev-vdW-DF2": {"on_each_member's_sign": {"agree": 5, "disagree": 0}, "on_each_pair's_order": {"agree": 6, "disagree": 0, "too_close_to_tell": 4}, "mean_difference": -0.018, "mean_absolute_difference_as_percent_of_the_mean_size": 12.7, "mean_absolute_difference_in_changes_between_members_as_percent_of_their_mean_size": 36.6}}}]}